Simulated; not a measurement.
{"material": "amorphous SiO₂/largely crystalline HfO₂ with an oxide layer of 50% Lu and 50% Nd", "family": "dipole layers between amorphous silica and largely crystalline hafnia", "design": {"dopant": "Lu", "codopant": "Nd", "share": 50}, "added_cations_1e14_per_cm2": {"Lu": 3.63, "Nd": 3.63}, "method": "Learned potentials made this structure. NEP89 quenched the two films, and PET-MAD relaxed them, and then, with every mass set to 25 u, melted the middle of the stack at 5000 K, held it at 3200 K for 4.5 ps, cooled it to 1400 K in 9 ps and then to 100 K, and relaxed it. r²SCAN in our DFT code at 500 eV (PAW, Γ point, dipole correction) then relaxed it for up to 12 steps, towards 0.12 eV/Å. Atoms tagged 0 stayed where the potentials put them, and those tagged 2 moved as one body. The undoped stacks' and crystalline oxides' values were calculated beforehand in our DFT code, with the same PAW files. A threshold shift is the vacuum step of a blank, which is the same stack with a layer of HfO₂, less this stack's. The learned potential is poor for open 4f shells, so it melted La in place of Nd, and only the DFT relaxation tells the two apart. There Nd is trivalent, with its 4f electrons held in the core, so their levels are left out of the gap.", "check_against_measurements": "This method missed its check: for six elements, differences between mean shifts were 0.32 V off, where 0.25 was allowed and predicting no change gives 0.44. That supports a large change's direction, and not its size. The other quantities are unchecked. No measured shift was compared for Lu. No measured shift was compared for Nd.", "limits": "There is no silicon channel, gate metal or fixed charge, and the layer was put at the interface by hand. The potentials have no explicit long-range electrostatics. PET-MAD's energies favour large dipoles more than r²SCAN's do, so it probably exaggerates differences between layers. The slab's free faces can set its gap. The melt's height is fixed by an assumed volume for each oxide, which the added thickness mostly repeats.", "note": "This is one small glass. Its step scatters from glass to glass by 0.6 to 1.2 V, depending on the layer, so only the mean of many is a prediction. A state's shares are as our DFT code divides it among the atoms, and another division would give other shares.", "caution": "Some of these results are doubtful; see the notes after them.", "zero_of_the_shifts": "The blank only adds HfO₂ to HfO₂, which should shift nothing, yet its vacuum step lies 0.26 ± 0.05 V from that of the stack with no layer, for an unknown cause. So the zero of these shifts is unsure by about that much, and those from the blank were mostly more negative than the measured ones.", "threshold_shift_of_all_cells_V": {"mean": -0.295, "standard_error": 0.064, "cells": 128, "mean_from_the_stack_with_no_layer": -0.03}, "r2SCAN": {"vacuum_step_hafnia_less_silica_eV": -0.491, "slab_gap_eV": 4.433, "highest_filled_state_shares": {"O": 0.87, "Si": 0.01, "Hf": 0.02, "Nd": 0.0, "Lu": 0.09}, "lowest_empty_state_shares": {"O": 0.42, "Si": 0.01, "Hf": 0.56, "Nd": 0.01, "Lu": 0.0}, "threshold_shift_V": -1.127, "largest_force_left_eV_per_angstrom": 0.037, "dopants": {"Lu": {"effective_coordination_number": 4.99, "oxygen_bond_angstrom": 2.18, "share_of_its_oxygens_on_Si": 0.48, "share_of_its_oxygens_on_Hf": 0.48}, "Nd": {"effective_coordination_number": 5.19, "oxygen_bond_angstrom": 2.388, "share_of_its_oxygens_on_Si": 0.68, "share_of_its_oxygens_on_Hf": 0.36}}, "Si_O_Si_bridges": 40, "oxygens_on_one_Si": 16, "O_O_bonds": 0}, "structure_from_the_learned_potentials": {"cell_angstrom": [10.5, 10.5, 29.0], "elements": "O O O O Si O Si O O O O O Si O O Si Si Si O Si Si O O O Si O Si O O Si O O O Si O O O O O Si Si O O Si O O O O O Si Si O O O O O O Si Si O Si O O O Si Si O O Si O O Si O O Hf Hf O O O O O O O O O Hf Hf O Hf O Hf Hf Hf Hf O O Hf O Hf O O O O O O O O Hf Hf O Hf Hf Hf O O O Hf O O O O O O Hf O Hf O O O O O O Hf Hf O O O Hf O O O O Hf Hf Nd Lu Nd O O O O Lu Lu O Lu O O O O O O O Nd Nd", "tags": "10110000110111101011100100001110110111110001000101110100000011100101001011211212112221121211122221221211121222221122222121121111121221211112221211111111111111111111", "positions_angstrom": [[2.473, 8.49, 9.566], [8.443, 6.073, 7.685], [5.779, 3.082, 13.846], [10.18, 5.865, 12.951], [9.724, 2.888, 8.167], [2.887, 0.908, 7.871], [4.263, 3.494, 6.839], [10.034, 6.24, 5.675], [0.283, 9.278, 10.204], [4.928, 8.464, 9.601], [4.219, 4.968, 6.172], [0.227, 1.593, 11.857], [3.522, 1.751, 9.128], [7.408, 2.42, 11.646], [2.466, 1.974, 10.34], [7.697, 0.242, 5.696], [9.32, 3.457, 15.424], [8.454, 5.959, 6.052], [5.463, 9.811, 11.849], [2.879, 6.473, 12.21], [7.193, 2.544, 13.364], [3.634, 6.554, 8.034], [2.22, 6.694, 5.87], [0.408, 7.716, 15.106], [1.938, 1.7, 6.785], [7.77, 4.581, 5.462], [6.352, 8.117, 5.956], [4.83, 7.526, 5.812], [7.584, 4.389, 9.61], [5.384, 9.893, 10.274], [10.308, 0.176, 18.239], [3.028, 2.708, 6.083], [8.902, 8.752, 8.73], [8.801, 5.406, 9.083], [8.655, 2.882, 6.979], [9.024, 2.163, 9.523], [9.197, 6.4, 10.296], [3.585, 6.387, 10.692], [9.138, 9.252, 16.139], [10.368, 9.256, 15.02], [7.491, 9.409, 8.339], [9.236, 10.458, 5.253], [0.541, 7.594, 7.77], [1.712, 8.904, 10.947], [6.641, 9.567, 5.224], [3.904, 3.24, 8.431], [10.012, 4.357, 8.801], [6.955, 9.982, 9.759], [6.643, 8.289, 7.539], [3.7, 7.405, 9.438], [8.272, 3.235, 10.544], [8.457, 3.404, 13.962], [7.672, 0.173, 7.33], [9.594, 9.374, 13.572], [0.144, 10.117, 7.538], [0.609, 8.67, 5.369], [5.844, 3.1, 6.668], [0.024, 8.908, 8.618], [0.727, 7.261, 6.17], [7.322, 1.73, 5.144], [1.852, 1.368, 11.759], [3.887, 7.069, 13.299], [2.365, 5.028, 12.727], [1.306, 0.767, 5.613], [0.179, 10.134, 5.907], [9.029, 5.794, 11.842], [0.671, 2.4, 7.586], [2.409, 2.246, 12.994], [3.73, 6.478, 6.436], [7.495, 7.1, 5.41], [4.692, 0.757, 9.681], [7.357, 3.101, 6.051], [7.82, 3.593, 18.219], [5.13, 7.207, 18.169], [7.432, 7.142, 23.428], [1.044, 3.509, 19.753], [2.716, 3.934, 18.731], [8.58, 1.892, 23.856], [5.017, 1.876, 20.124], [8.906, 3.643, 22.043], [7.918, 7.237, 18.018], [10.243, 8.861, 20.129], [3.329, 5.388, 23.853], [0.932, 3.639, 21.85], [0.893, 8.891, 23.808], [1.146, 0.16, 19.7], [2.836, 0.097, 16.002], [8.581, 8.89, 23.856], [6.482, 3.649, 19.704], [6.18, 3.644, 21.843], [3.818, 8.841, 18.545], [3.734, 2.035, 18.487], [1.04, 7.267, 19.757], [7.432, 3.642, 23.429], [3.335, 8.896, 23.852], [6.139, 8.893, 23.797], [4.771, 8.894, 22.322], [10.256, 1.873, 20.199], [10.023, 8.892, 22.334], [3.334, 1.892, 23.852], [0.076, 7.316, 17.972], [3.651, 3.642, 22.035], [1.059, 10.335, 15.183], [10.398, 3.482, 18.167], [2.298, 8.929, 19.898], [3.656, 7.143, 22.043], [3.373, 2.038, 16.389], [4.771, 1.894, 22.322], [7.435, 0.141, 23.429], [0.89, 1.894, 23.81], [10.023, 1.893, 22.335], [2.185, 3.641, 23.432], [6.42, 0.139, 19.683], [2.596, 0.193, 18.089], [8.904, 7.145, 22.037], [6.135, 5.393, 23.8], [2.185, 7.142, 23.433], [6.182, 7.141, 21.841], [0.934, 7.145, 21.849], [5.011, 5.37, 20.118], [3.655, 0.145, 22.036], [7.591, 8.941, 19.856], [5.08, 0.039, 18.096], [2.189, 0.142, 23.434], [4.454, 10.297, 14.904], [6.536, 7.156, 19.668], [7.554, 1.824, 19.915], [2.28, 1.834, 19.931], [7.577, 5.434, 19.924], [0.887, 5.396, 23.801], [5.058, 8.899, 20.2], [8.577, 5.395, 23.852], [4.768, 5.392, 22.324], [4.089, 5.347, 18.173], [6.139, 1.895, 23.796], [8.975, 4.948, 16.051], [2.595, 6.74, 18.592], [8.991, 1.92, 18.36], [7.702, 6.332, 12.525], [8.908, 0.142, 22.043], [0.933, 0.141, 21.853], [6.182, 0.141, 21.843], [9.042, 8.94, 18.312], [10.019, 5.395, 22.328], [8.835, 0.08, 11.901], [0.572, 3.81, 12.884], [3.651, 3.618, 14.588], [9.288, 4.132, 11.464], [0.365, 3.496, 14.903], [6.758, 8.486, 14.71], [7.756, 0.139, 17.999], [5.036, 8.763, 13.595], [9.033, 5.336, 18.253], [7.513, 0.972, 13.671], [1.807, 6.923, 16.469], [3.325, 5.376, 16.263], [0.103, 5.414, 20.098], [3.027, 8.612, 16.62], [2.196, 10.243, 11.723], [8.856, 2.126, 16.252], [5.164, 3.582, 18.088], [1.706, 7.642, 11.931], [8.516, 6.9, 14.656], [6.928, 0.012, 15.78]]}, "structure_after_r2SCAN": {"cell_angstrom": [10.5, 10.5, 29.0], "elements": "O O O O Si O Si O O O O O Si O O Si Si Si O Si Si O O O Si O Si O O Si O O O Si O O O O O Si Si O O Si O O O O O Si Si O O O O O O Si Si O Si O O O Si Si O O Si O O Si O O Hf Hf O O O O O O O O O Hf Hf O Hf O Hf Hf Hf Hf O O Hf O Hf O O O O O O O O Hf Hf O Hf Hf Hf O O O Hf O O O O O O Hf O Hf O O O O O O Hf Hf O O O Hf O O O O Hf Hf Nd Lu Nd O O O O Lu Lu O Lu O O O O O O O Nd Nd", "tags": "10110000110111101011100100001110110111110001000101110100000011100101001011211212112221121211122221221211121222221122222121121111121221211112221211111111111111111111", "positions_angstrom": [[2.432, 8.444, 9.527], [8.443, 6.073, 7.685], [5.875, 2.912, 13.669], [10.196, 5.774, 12.818], [9.724, 2.888, 8.167], [2.887, 0.908, 7.871], [4.263, 3.494, 6.839], [10.034, 6.24, 5.675], [0.275, 9.273, 10.195], [4.894, 8.552, 9.413], [4.219, 4.968, 6.172], [0.272, 1.558, 11.712], [3.543, 1.75, 9.11], [7.357, 2.297, 11.464], [2.464, 1.964, 10.283], [7.697, 0.242, 5.696], [9.446, 3.325, 15.106], [8.454, 5.959, 6.052], [5.356, 9.643, 11.776], [2.885, 6.464, 12.175], [7.267, 2.371, 13.168], [3.634, 6.554, 8.034], [2.22, 6.694, 5.87], [0.664, 7.602, 14.704], [1.938, 1.7, 6.785], [7.77, 4.581, 5.462], [6.352, 8.117, 5.956], [4.83, 7.526, 5.812], [7.526, 4.315, 9.477], [5.37, 9.889, 10.229], [10.771, 0.028, 17.768], [3.028, 2.708, 6.083], [8.902, 8.761, 8.736], [8.756, 5.372, 9.07], [8.655, 2.882, 6.979], [9.029, 2.112, 9.466], [9.051, 6.378, 10.291], [3.74, 6.505, 10.731], [9.441, 9.144, 15.71], [10.66, 9.147, 14.575], [7.491, 9.409, 8.339], [9.236, 10.458, 5.253], [0.541, 7.594, 7.77], [1.698, 8.856, 10.923], [6.641, 9.567, 5.224], [3.904, 3.24, 8.431], [10.012, 4.357, 8.801], [6.962, 9.981, 9.762], [6.643, 8.289, 7.539], [3.72, 7.441, 9.406], [8.206, 3.178, 10.433], [8.542, 3.243, 13.694], [7.672, 0.173, 7.33], [9.875, 9.293, 13.15], [0.144, 10.117, 7.538], [0.609, 8.67, 5.369], [5.844, 3.1, 6.668], [0.024, 8.908, 8.618], [0.727, 7.261, 6.17], [7.322, 1.73, 5.144], [1.887, 1.296, 11.679], [3.709, 7.042, 13.427], [2.442, 4.954, 12.531], [1.306, 0.767, 5.613], [0.179, 10.134, 5.907], [8.948, 5.727, 11.827], [0.671, 2.4, 7.586], [2.483, 2.147, 12.89], [3.73, 6.478, 6.436], [7.495, 7.1, 5.41], [4.733, 0.792, 9.667], [7.357, 3.101, 6.051], [8.271, 3.457, 17.868], [5.574, 7.067, 17.67], [7.871, 7.0, 22.957], [1.451, 3.381, 19.283], [3.154, 3.849, 18.344], [9.019, 1.75, 23.385], [5.44, 1.729, 19.654], [9.345, 3.502, 21.572], [8.353, 7.102, 17.497], [10.695, 8.724, 19.666], [3.769, 5.246, 23.383], [1.372, 3.497, 21.379], [1.332, 8.75, 23.338], [1.591, 0.02, 19.244], [3.124, 0.054, 15.603], [9.02, 8.748, 23.385], [6.892, 3.514, 19.262], [6.62, 3.502, 21.372], [4.259, 8.702, 18.062], [4.129, 1.965, 18.062], [1.497, 7.142, 19.276], [7.872, 3.5, 22.959], [3.775, 8.754, 23.382], [6.579, 8.752, 23.326], [5.211, 8.752, 21.852], [10.684, 1.729, 19.738], [10.463, 8.751, 21.863], [3.774, 1.751, 23.381], [0.522, 7.204, 17.503], [4.091, 3.5, 21.564], [1.366, 10.202, 14.761], [10.824, 3.331, 17.691], [2.745, 8.796, 19.428], [4.095, 7.001, 21.572], [3.614, 1.99, 16.022], [5.21, 1.752, 21.852], [7.874, -0.001, 22.958], [1.33, 1.752, 23.34], [10.462, 1.751, 21.864], [2.624, 3.499, 22.962], [6.853, -0.013, 19.239], [3.074, 0.068, 17.679], [9.344, 7.003, 21.567], [6.574, 5.251, 23.329], [2.624, 7.0, 22.963], [6.621, 6.999, 21.37], [1.373, 7.003, 21.378], [5.444, 5.252, 19.647], [4.094, 0.003, 21.565], [8.037, 8.768, 19.412], [5.577, -0.135, 17.593], [2.629, -0.0, 22.964], [4.795, 10.316, 14.607], [6.961, 7.02, 19.195], [7.971, 1.676, 19.511], [2.69, 1.718, 19.479], [8.006, 5.328, 19.488], [1.327, 5.255, 23.33], [5.49, 8.755, 19.719], [9.017, 5.253, 23.382], [5.208, 5.25, 21.854], [4.516, 5.233, 17.706], [6.578, 1.753, 23.326], [9.106, 4.813, 15.722], [3.052, 6.658, 18.088], [9.4, 1.76, 17.966], [7.67, 6.239, 12.604], [9.347, 0.0, 21.572], [1.373, -0.001, 21.383], [6.622, -0.0, 21.372], [9.482, 8.804, 17.871], [10.458, 5.254, 21.858], [8.958, 0.082, 11.651], [0.62, 3.77, 12.624], [3.802, 3.508, 14.263], [9.193, 4.089, 11.348], [0.488, 3.389, 14.609], [6.936, 8.354, 14.631], [8.212, -0.003, 17.632], [5.188, 8.556, 13.552], [9.471, 5.208, 17.864], [7.633, 0.808, 13.426], [2.256, 6.862, 15.898], [3.698, 5.226, 15.838], [0.543, 5.287, 19.626], [3.455, 8.546, 16.124], [2.244, 10.189, 11.641], [9.048, 1.961, 15.9], [5.589, 3.457, 17.625], [1.679, 7.562, 11.851], [8.74, 6.873, 14.639], [7.174, -0.099, 15.542]]}, "notes_on_the_results": {"known_limit": "Where our DFT code holds a lanthanide's 4f shell in the core, it uses pslibrary's PAW files with an added f projector. That projector was set by agreement with VASP, so a repeat in VASP isn't wholly independent. "}, "run_times": ["melt and quench of 2 cells with the learned potential PET-MAD, 64 runs (164 atoms): 2,451 to 6,297 s each on 4 vCPUs (AMD EPYC, Intel Xeon).", "r²SCAN relaxation in our DFT code, 128 runs (164 atoms): 128 to 1,250 s each on 16 vCPUs (AMD EPYC, Intel Xeon).", "HSE06 single point in our DFT code, 4 runs (164 atoms): 422 to 1,020 s each on 16 vCPUs (AMD EPYC, Intel Xeon)."]}